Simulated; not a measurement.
{"formula": "YAlGe", "space_group": "Cmcm", "property": "optical response and colour of a metal", "method": {"name": "r²SCAN", "program": "dft", "known_error": "In our tests on 21 metals, its reflectance near 633 nm missed the measured one by 4 percentage points in the median, but by 19 to 28 in copper, TiN and AuAl₂, and in an earlier test by 38 in VN."}, "notes": ["The spectrum is that of independent particles, without local fields or spin–orbit coupling. The free electrons' damping isn't calculated, but taken as 0.1 eV. The transitions between bands are smeared by 0.1 eV, and their lifetimes, which would smooth peaks and dips, are left out.", "A reflectance is a flat surface's at normal incidence, and the colour is that of its mirror reflection in daylight. They and ε are means over polarisations. The film is free-standing and has that mean ε, and the sunlight is AM1.5G. The sphere is far smaller than the wavelength, and a value for a range is a mean over photon energy. The dip is the lowest clear local minimum from 390 to 750 nm, and its place is only rough.", "The lowest plasmon is taken as the first energy at which ε₁ rises through zero with an ε₂ under 2, or under 5 if that zero is sharp. The strongest peak of energy loss can lie far higher. Over 8 eV ε₁ often grazes zero, so the plasmon can be many eV wide, and another zero could have counted. Its energy hasn't been tested against measurement."], "caution": "The crystal's structure or ground state is in some doubt; see the notes after the results.", "values": {"unscreened_plasma_energy_of_free_electrons_eV": 4.2, "least_unscreened_plasma_energy_over_polarisations_eV": 3.35, "polarisation_of_plasmon_and_onset": "along a", "lowest_plasmon_eV": 15.4, "interband_onset_eV": null, "reflectance_percent": {"450 nm": 53, "550 nm": 51, "633 nm": 54, "650 nm": 54}, "permittivity_at_633_nm": {"ε1": 3.8, "ε2": 23}, "dip_in_reflectance": {"wavelength_nm": 540, "reflectance_percent": 51}, "interband_ε2": {"0.5 eV": 21, "0.75 eV": 22, "1 eV": 29, "1.25 eV": 24, "1.5 eV": 22, "2 eV": 22, "3 eV": 18, "5 eV": 9.6}, "colour_CIELAB": {"L*": 77, "a*": 2, "b*": -1, "C*": 2}, "sunlight_absorbed_by_an_opaque_piece_percent": 46, "daylight_through_a_10_nm_film_percent": 22, "width_of_hyperbolic_range_eV": 0.0, "absorption_of_a_small_sphere_in_water_um2_per_um3": {"400 to 700 nm": 11, "700 to 1350 nm": 4.5}, "mean_interband_ε2_from_800_to_2500_nm": 24}, "structure": {"cell": {"a": 4.037, "b": 10.475, "c": 5.753}, "sites": [["Y", "4c", 0, 0.3105, 0.25], ["Al", "4a", 0, 0, 0], ["Ge", "4c", 0, 0.6055, 0.25]], "relaxed_in": "r²SCAN", "starting_structure": "a measured one from the Crystallography Open Database"}, "ground_state": {"method": "r²SCAN", "program": "dft", "energy_above_hull_meV_per_atom": 0, "magnetic_order": "none"}, "notes_on_the_results": {"notes": ["The free electrons' plasma energy is 4.20 eV (4.9 along a, 3.3 along b and 4.2 along c). The plasmon is given for light polarised along a, where the crystal conducts best. That polarisation's ε₁ first rises through zero at 0.82 eV, but with an ε₂ of 35 that is too damped to count as a plasmon. The lowest zero that is sharp, or has little loss, is the plasmon at 15.40 eV.", "Up to 8 eV, the mean ε₂ of the transitions between bands has a local peak of 29 at 1.0 eV. For light polarised along a, the ε₂ of the transitions between bands is already over 1 at 0.3 eV, the lowest energy that is looked at, so no onset is given. A clear window, in which it stays under 1 just above the plasmon, is looked for only where the plasmon lies under 5 eV.", "At 633 nm, by axis, ε is −2.3 + 22i along a, 11 + 19i along b and 3.1 + 27i along c. Depending on the polarisation, it reflects 57% along a, 47% along b and 57% along c, a contrast of 10 points.", "The absorption of a small sphere of it in water has no strong, clear peak between 0.5 and 5 eV, but rises to 55 μm² per μm³ by 5 eV. The sphere's plasmon needs ε₁ near −3.5 and a small ε₂.", "From 2.61 eV to 3.49 eV, ε₁ is negative for one polarisation and positive for another, and that is the widest of several such stretches. But to count as hyperbolic it has to be larger in size than ε₂ in both, and no such range is 0.05 eV wide. Within that stretch it comes nearest at 2.96 eV, where ε is 2.7 + 19i along a, 3.4 + 19i along b and −4.1 + 17i along c.", "The remaining notes are on the crystal's structure and ground state.", "Learned potentials relaxed some other structures of this formula and put them higher, and DFT didn't calculate them, so one may still be lower."]}, "run_times": {"this_property": ["r²SCAN single point with independent-particle optics (6 atoms, 540 k-points, 46 empty bands): 15 min on 4 vCPUs (AMD EPYC)."]}}